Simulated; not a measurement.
{"formula": "CoTe2", "space_group": "P-3m1", "property": "plasma frequency and Fermi velocity", "method": {"name": "r²SCAN+rVV10", "program": "The DFT code and BoltzTraP2 26.3.1", "known_error": "In our tests on 28 metals, its plasma frequencies missed the measured ones by 13% in the median and were mostly too high, most of all in the magnets Fe and FeSn, at 1.7 and 2.6 times the measured."}, "notes": ["BoltzTraP2 interpolated the bands from 352 irreducible k-points. The sums over the Fermi surface are at 300 K, without spin–orbit coupling. The plasma frequency is Drude's, unscreened. All electrons are taken to have one mean free path λ, which isn't calculated. Correlations that make electrons heavier are left out.", "The remaining notes are on the crystal's structure and ground state.", "A real form can lie above another if it is made at high pressure or temperature. DFT can also misrank two forms, as r²SCAN puts rutile above anatase, and hcp Co above bcc."], "values": {"plasma_frequency_eV": 4.62, "rms_fermi_velocity_1e5_m_per_s": 6.44, "resistivity_times_mean_free_path_1e-16_ohm_m2": 15.2, "lowest_plasma_frequency_eV": 3.4, "highest_plasma_frequency_eV": 5.13, "resistivity_times_mean_free_path_along_best_axis_1e-16_ohm_m2": 12.2, "resistivity_times_mean_free_path_along_worst_axis_1e-16_ohm_m2": 29.1}, "structure": {"cell": {"a": 3.748, "c": 5.542}, "sites": [["Co", "1a", 0, 0, 0], ["Te", "2d", "1/3", "2/3", 0.2382]], "relaxed_in": "r²SCAN+rVV10", "starting_structure": "a calculated one from the Materials Project"}, "ground_state": {"method": "r²SCAN+rVV10", "program": "dft", "energy_above_hull_meV_per_atom": 21, "magnetic_order": "none"}, "notes_on_the_results": {"notes": ["The plasma frequency is 5.13 eV in the ab plane and 3.40 along c, with a root mean square of 4.62. On their own k-mesh, these sums have 0.44 states per eV and atom at the Fermi level.", "The resistivity times λ is 12.2 × 10⁻¹⁶ Ω m² in the ab plane and 29.1 along c, with a harmonic mean of 15.2.", "The remaining notes are on the crystal's structure and ground state.", "The crystal lies 21 meV per atom above another structure of this formula, a measured one (COD 1011357) in space group Pnnm."]}, "run_times": {"this_property": ["r²SCAN+rVV10 single point with band energies, 3 runs (3 atoms, 756 k-points): from 10 s (bands at 136 k-points) to 13 s (bands at 320 k-points) on 4 vCPUs (AMD EPYC), summing to 35 s.", "BoltzTraP2, band interpolation and Boltzmann transport, 2 runs (3 atoms, 3 bands): 6 s (136 irreducible k-points) and 7 s (352 irreducible k-points) on 4 vCPUs (AMD EPYC).", "Together these used 3.2 vCPU-minutes."]}}